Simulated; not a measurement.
{"formula": "Sc2CuZn3", "space_group": "Pmm2", "property": "relaxed structure and formation energy", "method": {"name": "r²SCAN", "program": "dft", "known_error": "On alloys and other crystals with few anions or none in our tests, it missed measured formation enthalpies by 0.05 eV per atom and volumes by 1.5% on average. Its competing phases and elements may have used any of our builds. Put on one zero, their energies agreed within 0.13 meV per atom in nine of ten, but about one magnetic run in fifty ended in another state."}, "notes": ["A learned potential took the relaxation's first steps, and DFT finished it. No distortion of lower symmetry was looked for, except any that an order of spins or orbitals brings, so the crystal may be unstable against one.", "The hull is built from a list of measured and predicted phases of these elements, in the same method. Most of those were relaxed by a learned potential and then loosely by DFT, which in a few left the potential's cell as it was.", "In our tests the cohesive energies of 22 transition metals missed by 0.4 eV per atom on average, and a compound carries its elements' errors in proportion.", "The states at the Fermi level are averaged over about 0.1 eV.", "A label such as Sc1 counts that element's sites, in the structure's order.", "The formation energy is relative to hcp Sc (ferromagnetic in r²SCAN, unlike the real metal; the moments lower that metal by about 40 meV per Sc atom), fcc Cu and hcp Zn."], "values": {"formation_energy_eV_per_atom": -0.359, "energy_above_hull_meV_per_atom": 14, "cohesive_energy_eV_per_atom": 3.09, "band_gap_eV": 0.0, "states_at_fermi_level_per_eV_per_atom": 0.5, "unenhanced_sommerfeld_coefficient_mJ_per_K2_per_mol_of_atoms": 1.19, "density_g_per_cm3": 5.81, "volume_Å3_per_atom": 16.64, "magnetic_order": "none", "dimensions_of_bonding": 3, "is_polar": true, "nearest_neighbours_Å": {"Cu–Zn": 2.46, "Zn–Zn": 2.48, "Sc–Cu": 2.86, "Sc–Zn": 2.86}, "neighbours": {"Sc1": "2 Cu at 2.86 Å, 10 Zn (4 at 2.90, 4 at 2.97 and 2 at 3.02 Å) and 2 Sc at 3.14 Å", "Sc2": "8 Zn (2 at 2.86, 4 at 2.96 and 2 at 2.99 Å), 4 Cu at 2.90 Å and 2 Sc at 3.14 Å", "Cu": "3 Zn (1 at 2.46 and 2 at 2.47 Å), 6 Sc (2 at 2.86 and 4 at 2.90 Å) and 2 Cu at 3.14 Å", "Zn1": "1 Cu at 2.46 Å, 4 Zn (2 at 2.48 and 2 at 3.14 Å) and 6 Sc (4 at 2.96 and 2 at 3.02 Å)", "Zn2": "2 Cu at 2.47 Å, 3 Zn (1 at 2.49 and 2 at 3.14 Å) and 6 Sc (2 at 2.86 and 4 at 2.90 Å)", "Zn3": "5 Zn (2 at 2.48, 1 at 2.49 and 2 at 3.14 Å) and 6 Sc (4 at 2.97 and 2 at 2.99 Å)"}, "lowest_mixture_of_other_formulas": [{"formula": "ScZn2", "space_group": "P6/mmm", "share_of_atoms": 0.5, "formation_energy_eV_per_atom": -0.407, "structure_is_by_analogy": true}, {"formula": "ScCuZn", "space_group": "P-62m", "share_of_atoms": 0.5, "formation_energy_eV_per_atom": -0.338, "structure_is_from": "OQMD"}], "energy_above_that_mixture_meV_per_atom": 14}, "structure": {"cell": {"a": 3.141, "b": 4.282, "c": 7.427}, "sites": [["Sc", "1a", 0, 0, 0], ["Sc", "1b", 0, 0.5, 0.4777], ["Cu", "1c", 0.5, 0, 0.3216], ["Zn", "1c", 0.5, 0, 0.653], ["Zn", "1d", 0.5, 0.5, 0.1557], ["Zn", "1d", 0.5, 0.5, 0.8205]], "relaxed_in": "r²SCAN", "before_relaxation": {"source": "a calculated one from the Alexandria database", "space_group": "Pmm2", "cell": {"a": 3.135, "b": 4.344, "c": 7.533}, "sites": [["Sc", "1a", 0, 0, 0], ["Sc", "1b", 0, 0.5, 0.4764], ["Cu", "1c", 0.5, 0, 0.3207], ["Zn", "1c", 0.5, 0, 0.6516], ["Zn", "1d", 0.5, 0.5, 0.1542], ["Zn", "1d", 0.5, 0.5, 0.8194]]}}, "notes_on_the_results": {"notes": ["Another structure of this formula, one from Alexandria in space group Fmmm, lies 1 meV per atom above the crystal, which counts as a tie, and has nearly the same volume.", "No lower state came from starting with parallel or opposed spins."]}, "run_times": {"relaxation_and_ground_state": ["The learned potential PET-MAD, first guess at the structure, which DFT may not use (6 atoms): 21 s on 4 vCPUs (AMD EPYC).", "r²SCAN single point, 12 runs: from 8 s (6 atoms, 324 k-points, light settings) to 36 s (12 atoms, 168 k-points, spin-polarised, light settings) on 4 vCPUs (AMD EPYC), summing to 3.6 min.", "r²SCAN single point (12 atoms, 160 k-points, spin-polarised, light settings): 18 s on 16 vCPUs (AMD EPYC).", "r²SCAN relaxation (6 atoms, 392 k-points, 5 steps): 21 s on 4 vCPUs (AMD EPYC).", "r²SCAN single point with band energies (6 atoms, 432 k-points, bands at 366 k-points): 10 s on 16 vCPUs (AMD EPYC).", "Together these used 25 vCPU-minutes."]}}